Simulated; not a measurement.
{"formula": "KBr7", "space_group": "Cmcm", "property": "refractive index and optical absorption", "method": {"name": "r²SCAN+rVV10 by independent particles, moved to HSE06's gap, without excitons, local fields, phonons or spin–orbit coupling", "program": "dft", "known_error": "In our tests on 54 crystals with direct gaps over 1.2 eV, it missed the refractive index measured below the gap by 3% on average, while Abbe numbers were about a quarter too high, and absorption near the edge was often only half the measured."}, "notes": ["Local fields would lower the index and the absorption most for light polarised perpendicular to its layers. In our tests on four layered semiconductors, that index less the one within the layers was 0.2 to 0.6 too high, so a large birefringence may be half the real one, and a small one many times too small or of the wrong sign.", "The onsets share the error of HSE06's gap. In our tests on 150 semiconductors to which it gave 1 to 4 eV, HSE06 missed the measured gap by 0.3 eV on average, and was up to about 1 eV too narrow in ionic ones.", "Coordinates of k are in the reciprocal axes of the conventional cell.", "The remaining notes are on the crystal's structure and ground state.", "The gap of a halide in r²SCAN+rVV10 is typically 25 to 35% too narrow, by our tests."], "caution": "Some of these results are doubtful; see the notes after them.", "structure": {"cell": {"a": 6.211, "b": 8.39, "c": 21.206}, "sites": [["K", "4c", 0, 0.1807, 0.25], ["Br", "4c", 0, 0.567, 0.25], ["Br", "8f", 0, -0.0614, 0.6004], ["Br", "8f", 0, 0.177, 0.6629], ["Br", "8f", 0, 0.3635, 0.4948]], "relaxed_in": "r²SCAN+rVV10", "starting_structure": "a calculated one from the Open Quantum Materials Database"}, "values": {"refractive_index_at_long_wavelengths": 2.12, "electronic_permittivity": 4.49, "refractive_index_at_589_nm": 2.4, "refractive_index_at_589_nm_by_polarisation": {"along a": 1.9, "along b": 2.9, "along c": 2.3}, "birefringence_at_long_wavelengths": 0.868, "birefringence_at_589_nm": 1.0, "abbe_number": null, "onset_of_direct_absorption_at_1_per_μm_eV": 2.18, "onset_above_band_gap_eV": 0.02, "onset_of_direct_absorption_at_10_per_μm_eV": 2.76, "direct_absorption_at_589_nm_per_μm": 0, "efficiency_of_an_ideal_solar_cell_0.5_μm_thick_by_direct_absorption_percent": 17.1}, "ground_state": {"method": "r²SCAN+rVV10", "program": "dft", "energy_above_hull_meV_per_atom": 57, "magnetic_order": "none"}, "notes_on_the_results": {"notes": ["Every transition is moved up by 0.91 eV, which makes the least direct gap 2.17 eV, as in HSE06. That is also its band gap, to within 0.02 eV.", "The transition across r²SCAN+rVV10's least direct gap, at the zone-boundary point k = (0, 1, 0), is weak: its Kane energy 2|p|²/m is 0.27 eV, as a mean over polarisations (0.82 along a, 0.00 along b and 0.00 along c). That is summed over the 2 transitions within about 0.03 eV of the lowest. The first transition at that point whose mean Kane energy is 1 eV or more lies 1.65 eV higher.", "Some polarisation reaches 1 per μm at 2.17 eV, and at 2.62 eV all of them do, a spread of 0.45 eV. By axis, it is first reached at 2.17 eV along a, 2.61 eV along b and 2.62 eV along c.", "Up to 9 eV, the mean ε₂, smoothed by 0.1 eV, has 7 peaks, of which the lowest in energy and the most prominent are 4.3 at 2.9 eV, 10 at 4.0 eV, 6.8 at 4.7 eV and 4.1 at 6.8 eV.", "The mean index rises by 0.2863 from 656 to 486 nm, for an Abbe number of 4.9, which doesn't count, since the crystal absorbs at or near those wavelengths.", "Sunlight (AM1.5G) offers 11.4 mA/cm² above the band gap of 2.16 eV, of which a film 500 nm thick on a mirror, with no reflection at its front, absorbs 10.0. With only the radiative loss of a perfect absorber with that gap, a film's efficiency would be 17.1%.", "Spin–orbit coupling, which is left out, narrows the band gap by 0.05 eV, and may move the onsets by as much.", "The remaining notes are on the crystal's structure and ground state.", "The crystal's relaxation moved far from the starting structure."]}, "run_times": {"this_property": ["HSE06 single point with band energies (16 atoms, 36 k-points, bands at 4 k-points): 17 s on 32 vCPUs (AMD EPYC).", "r²SCAN+rVV10 single point with independent-particle optics (16 atoms, 32 k-points, 16-point k-mesh for the optics, 153 bands, k·p interpolation between the k-points): 96 s on 4 vCPUs (Intel Xeon).", "r²SCAN+rVV10 single point with independent-particle optics (16 atoms, 32 k-points, 1 k-point for the optics, 27 empty bands): 57 s on 4 vCPUs (Intel Xeon).", "Together these used 19 vCPU-minutes."]}}